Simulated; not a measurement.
{"formula": "Sr4N2Se", "space_group": "Cmcm", "property": "refractive index and optical absorption", "method": {"name": "r²SCAN by independent particles, moved to HSE06's gap, without excitons, local fields, phonons or spin–orbit coupling", "program": "dft", "known_error": "In our tests on 54 crystals with direct gaps over 1.2 eV, it missed the refractive index measured below the gap by 3% on average, while Abbe numbers were about a quarter too high, and absorption near the edge was often only half the measured."}, "notes": ["The onsets share the error of HSE06's gap. In our tests on 150 semiconductors to which it gave 1 to 4 eV, HSE06 missed the measured gap by 0.3 eV on average, and was up to about 1 eV too narrow in ionic ones."], "structure": {"cell": {"a": 3.988, "b": 13.075, "c": 12.942}, "sites": [["Sr", "4a", 0, 0, 0], ["Sr", "4c", 0, 0.4362, 0.25], ["Sr", "8f", 0, 0.2651, 0.6028], ["N", "8f", 0, 0.3615, 0.0676], ["Se", "4c", 0, 0.1081, 0.25]], "relaxed_in": "r²SCAN", "starting_structure": "a calculated one from the Alexandria database"}, "values": {"refractive_index_at_long_wavelengths": 2.44, "electronic_permittivity": 5.93, "refractive_index_at_589_nm": 2.86, "refractive_index_at_589_nm_by_polarisation": {"along a": 2.62, "along b": 2.89, "along c": 3.04}, "birefringence_at_long_wavelengths": 0.141, "birefringence_at_589_nm": 0.426, "abbe_number": null, "onset_of_direct_absorption_at_1_per_μm_eV": 1.54, "onset_above_band_gap_eV": 0.36, "onset_of_direct_absorption_at_10_per_μm_eV": 2.12, "direct_absorption_at_589_nm_per_μm": 9.5, "efficiency_of_an_ideal_solar_cell_0.5_μm_thick_by_direct_absorption_percent": 22.1}, "ground_state": {"method": "r²SCAN", "program": "dft", "energy_above_hull_meV_per_atom": 29, "magnetic_order": "none"}, "notes_on_the_results": {"notes": ["Every transition is moved up by 0.45 eV, which makes the least direct gap 1.46 eV, as in HSE06. The band gap in HSE06 is 1.19 eV, and without phonons nothing is absorbed between the two.", "The transition across r²SCAN's least direct gap, at Γ, is weak: its Kane energy 2|p|²/m is 0.69 eV, as a mean over polarisations (2.1 along a, 0.00 along b and 0.00 along c). The first transition at that point whose mean Kane energy is 1 eV or more lies 0.52 eV higher.", "Some polarisation reaches 1 per μm at 1.46 eV, and at 1.77 eV all of them do, a spread of 0.31 eV. By axis, it is first reached at 1.46 eV along a, 1.77 eV along b and 1.64 eV along c.", "Up to 8 eV, the mean ε₂, smoothed, has peaks of 5.3 at 3.4 eV, 5.1 at 5.3 eV and 5.3 at 7.1 eV.", "Light of 589 nm lies above the direct gap, so the index there is the real part of a complex one, which we haven't tested and which can change fast with the wavelength. The mean index doesn't rise from 656 nm to 486, where it is 2.83 and 2.65, so it has no Abbe number.", "Sunlight (AM1.5G) offers 40.7 mA/cm² above the band gap of 1.19 eV, of which a film 500 nm thick on a mirror, with no reflection at its front, absorbs 27.3. With only the radiative loss of a perfect absorber with that gap, a film's efficiency would be 22.1%.", "The remaining notes are on the crystal's structure and ground state.", "At its size, the gap in r²SCAN is typically 20 to 40% too narrow, by our tests, and can be under half the real one."]}, "run_times": {"this_property": ["HSE06 single point with band energies (14 atoms, 81 k-points, bands at 3 k-points): 2.0 min on 16 vCPUs (AMD EPYC).", "r²SCAN single point with independent-particle optics, 2 runs (14 atoms, 96 k-points): 21 s (1 k-point for the optics, 61 empty bands) and 4.5 min (103 empty bands) on 4 vCPUs (AMD EPYC).", "Together these used 51 vCPU-minutes."]}}